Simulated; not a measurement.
{"formula": "Eu2SiO4(CO3)", "space_group": "P-1", "property": "effective masses", "method": {"name": "r²SCAN without spin–orbit coupling or phonons, as the bare bands' conductivity masses, averaged over each edge's carriers at 300 K", "program": "The DFT code and BoltzTraP2 26.3.1"}, "notes": ["A carrier's mass is the harmonic mean over directions.", "The distance to the next band is the least at one k-point, among the states within 0.1 eV of the edge.", "A density-of-states mass is that of one band with both spins which would hold as many carriers.", "Spin–orbit coupling on its heavy atoms can change the masses markedly.", "The moments are held in their order, which a real crystal may have lost at 300 K. Another order, even of nearly the same energy, can halve or double a heavy mass.", "Values are capped at 50 mₑ. A heavier mass is only rough, and the interpolation's noise can make it far too light.", "Coordinates of k are in the reciprocal axes of the conventional cell.", "The remaining notes are on the crystal's structure and ground state.", "r²SCAN puts Eu's filled 4f levels too high, which narrows the gap of a compound of divalent Eu or closes it, and its volume can be 5% too small. It also binds trivalent Eu too weakly, by about 0.6 eV for each Eu atom beyond its usual error, in our test against measurement.", "Beside the open 4f shell of trivalent Ce, Eu or Yb, the gap in r²SCAN usually opens at the 4f levels, and was 4 to 8 times too narrow in our tests on five oxides.", "r²SCAN can choose the wrong magnetic order, or give one to a crystal that really has none."], "caution": "Some of these results are doubtful; see the notes after them.", "values": {"electron_mass_mₑ": 34, "electron_masses_by_direction_mₑ": {"at 15° from a": 19, "at 9° from b": 42, "at 12° from the normal to the ab plane": "over 50"}, "electron_density_of_states_mass_mₑ": 11, "effective_density_of_conduction_states_at_300_K_per_cm3": 9e+20, "conduction_bottom_at": "zone-boundary point k = (0.5, −0.5, 0)", "distance_to_the_next_conduction_band_of_its_spin_eV": 0.07, "distance_to_the_conduction_bottom_of_the_other_spin_eV": 3.92, "hole_mass_mₑ": 5.7, "hole_masses_by_direction_mₑ": {"at 23° from [1−11]": 4.6, "at 21° from [111]": 4.8, "at 7° from c": 10}, "hole_density_of_states_mass_mₑ": 3.5, "effective_density_of_valence_states_at_300_K_per_cm3": 1.6e+20, "valence_top_at": "zone-boundary point k = (0, 0, 0.5)", "distance_to_the_next_valence_band_of_its_spin_eV": 0.03, "distance_to_the_valence_top_of_the_other_spin_eV": 0.2}, "structure": {"cell": {"a": 6.561, "b": 6.647, "c": 6.797, "alpha": 94.69, "beta": 116.81, "gamma": 91.89}, "sites": [["Eu", "2i", 0.2264, 0.3503, 0.301], ["Eu", "2i", 0.2478, 0.0905, 0.7953], ["Si", "2i", 0.2436, 0.8487, 0.2651], ["C", "2i", 0.3124, 0.593, 0.7666], ["O", "2i", 0.0044, 0.2604, 0.9193], ["O", "2i", 0.1676, 0.7226, 0.7523], ["O", "2i", 0.1669, 0.0214, 0.4036], ["O", "2i", 0.235, 0.414, 0.6633], ["O", "2i", 0.3875, 0.6798, 0.4185], ["O", "2i", 0.3812, 0.9674, 0.1558], ["O", "2i", 0.4731, 0.3594, 0.1222]], "relaxed_in": "r²SCAN", "starting_structure": "a guess, made by putting other elements into another crystal's structure, and relaxing or resizing it with learned potentials"}, "ground_state": {"method": "r²SCAN", "program": "dft", "energy_above_hull_meV_per_atom": 0, "magnetic_order": "ferromagnetic"}, "notes_on_the_results": {"notes": ["Electrons, whose edge lies at the zone-boundary point k = (0.5, −0.5, 0): 18.9 mₑ at 15° from a, 42.2 at 9° from b and 97 at 12° from the normal to the ab plane, with a harmonic mean of 34.5. Their density-of-states mass, that of one band with both spins which would hold as many carriers as all their valleys do, is 10.9 mₑ. At the edge's own wavevector, the next band of its spin lies 0.12 eV higher. Among the states within 0.1 eV of the edge, that vertical distance falls to about 0.07 eV. The other spin's edge lies about 3.92 eV higher.", "HSE06 puts the valence top at Γ, so the holes' masses may differ from these.", "The gap of these bands, 0.26 eV, is well under HSE06's, 2.90, so their edges may be other states than the real ones, or have other shapes.", "The remaining notes are on the crystal's structure and ground state.", "Its Eu has a moment of about 6 μB, which marks it as trivalent, or nearly so. The real trivalent ion has no moment in its ground state, since its orbital moment, which is left out here, cancels its spin. r²SCAN also puts its one empty majority-spin 4f level at or just above the Fermi level, which closes any real gap or makes it far too narrow."], "on_the_method": {"known_error": "We have no test on magnets or on bands as narrow as its electrons' and holes', whose masses depend strongly on the functional, and whose real carriers often hop as small polarons."}}, "run_times": {"this_property": ["r²SCAN single point with band energies, 4 runs (22 atoms, 168 k-points, spin-polarised): from 84 s to 1.9 min (both of those: bands at 320 k-points) on 16 vCPUs, summing to 6.6 min.", "BoltzTraP2, band interpolation and Boltzmann transport (22 atoms, 13 bands, 385 irreducible k-points): 7 s on 4 vCPUs (Intel Xeon).", "Together these used 1.8 vCPU-hours."]}}